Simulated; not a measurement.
{"formula": "LiBaLuO3", "space_group": "Cmcm", "property": "spin–orbit splittings at the band edges", "method": {"name": "r²SCAN with spin–orbit coupling", "program": "dft", "known_error": "In our tests on 11 semiconductors with no atom heavier than tellurium, r²SCAN's split-off energies were typically 5% under the measured ones (in Carrier and Wei, arXiv:cond-mat/0403409), while its gaps are usually too narrow, and its spin splittings have had only one test against measurement (Sakano et al., arXiv:1205.3005)."}, "notes": ["The bands, and so the gap, were made self-consistent with spin–orbit coupling, with no atom moved.", "The crystal has an inversion, which with time reversal keeps every level twofold, so no band's spins are split.", "r²SCAN puts lutetium's filled 4f level too high, so it may form the valence top here or mix into it, where a real crystal's doesn't.", "Coordinates of k are in the reciprocal axes of the conventional cell.", "The remaining notes are on the crystal's structure and ground state.", "The gap in r²SCAN is typically 20 to 30% too narrow, by our tests."], "structure": {"cell": {"a": 3.438, "b": 11.535, "c": 8.516}, "sites": [["Li", "4c", 0, 0.4668, 0.25], ["Ba", "4c", 0, 0.7391, 0.25], ["Lu", "4a", 0, 0, 0], ["O", "4c", 0, 0.0531, 0.25], ["O", "8f", 0, 0.381, 0.0619]], "relaxed_in": "r²SCAN", "starting_structure": "a guess, made by putting other elements into another crystal's structure, and relaxing or resizing it with learned potentials"}, "values": {"r²SCAN_gap_without_the_coupling_eV": 3.28, "r²SCAN_gap_with_the_coupling_eV": 3.16, "valence_top_at": "Γ", "conduction_bottom_at": "zone-boundary point k = (0, 1, 0)", "valence_spin_splitting_meV": 0, "valence_spin_splitting_coefficient_α_eV_Å": 0, "conduction_spin_splitting_meV": 0, "conduction_spin_splitting_coefficient_α_eV_Å": 0}, "ground_state": {"method": "r²SCAN", "program": "dft", "energy_above_hull_meV_per_atom": 0, "magnetic_order": "none"}, "notes_on_the_results": {"notes": ["Without the coupling, neither edge is a threefold level that lies clear of the other bands, so no split-off energy is given."]}, "run_times": {"this_property": ["r²SCAN+SOC single point with band energies (12 atoms, 81 k-points, with a search for the band edges over many further k-points): 13 s on 16 vCPUs (AMD EPYC)."]}}